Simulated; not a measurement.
{"formula": "Y4MnGa12", "space_group": "Im-3m", "property": "magnetic ground state among collinear orders", "method": {"name": "r²SCAN", "program": "dft", "known_error": "On metals of V to Ni other than oxides and halides in our tests, it told rightly whether a magnet has a net moment or is an antiferromagnet in 82 of 96, made strong magnets' net moments 14% too large on average, and gave moments to 13 of 22 that have no magnetic order. Its competing phases and elements may have used any of our builds. Put on one zero, their energies agreed within 0.13 meV per atom in nine of ten, but about one magnetic run in fifty ended in another state."}, "notes": ["The moments are spins alone, and a site's is that within a sphere whose radius is about 0.4 of its atom's shortest bond.", "Moments that are too large can reverse the polarisation's sign, as they do in iron.", "In our tests r²SCAN made most magnetic metals' net moments too large, a few by over half. A weak moment can be several times too large, and even a large one may not be real."], "caution": "Some of these results are doubtful; see the notes after them.", "values": {"magnetic_order": "ferromagnetic", "kind_of_order_is_decided_in_this_method": true, "net_moment_μB_per_formula_unit": 2.45, "magnetisation_T": 0.09, "site_moments_μB": {"Y": -0.03, "Mn": 2.95}, "spin_polarisation_at_fermi_level_percent": -12, "list_of_orders": [{"order": "parallel spins", "energy_meV_per_magnetic_atom": 0}, {"order": "spins opposed in half of the Mn–Mn pairs at 7.43 Å", "energy_meV_per_magnetic_atom": 3.7}, {"order": "spins opposed in 3/4 of the Mn–Mn pairs at 7.43 Å", "energy_meV_per_magnetic_atom": 30}, {"order": "spins opposed in all of the Mn–Mn pairs at 7.43 Å", "energy_meV_per_magnetic_atom": 68}]}, "structure": {"cell": {"a": 8.576}, "sites": [["Y", "8c", 0.25, 0.25, 0.25], ["Mn", "2a", 0, 0, 0], ["Ga", "12d", 0.25, 0, 0.5], ["Ga", "12e", 0.2927, 0, 0]], "relaxed_in": "r²SCAN", "starting_structure": "a calculated one from the Alexandria database"}, "ground_state": {"method": "r²SCAN", "program": "dft", "energy_above_hull_meV_per_atom": 18}, "notes_on_the_results": {"notes": ["By their coarse meshes of k-points, the list's energies can be several meV off.", "The polarisation is averaged over about 0.1 eV, and is negative since it favours the minority spin.", "This is the lowest state found from five collinear starts. The list's distances and energies, per Mn, are from rougher runs with fewer k-points, on the structure relaxed from parallel spins. With the two compared states relaxed and with the full k-points, the best other state lies 20 meV per Mn higher. The list leaves out the state without moments, which lies at +1186.", "By our own fit to the orders' energies, the couplings compete. So a non-collinear order, which this search leaves out, may be lower."]}}